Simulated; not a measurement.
{"formula": "Ni3Sn2S2", "space_group": "R-3m", "property": "phonon-limited electrical resistivity", "method": {"name": "Harmonic phonons and their coupling to the electrons by linear response in r²SCAN, without spin–orbit coupling, and then the Boltzmann equation, whose result our own script scales to the converged plasma energy", "program": "dft", "known_error": "In our tests it gave 0.35 to 1.6 times the measured resistivities of 37 compounds, and typically 0.85 times."}, "notes": ["The mesh of phonons stands for a supercell 13 Å wide. The electrons' smearing of 0.4 eV, with which the phonons were calculated, can hide a weak charge-density wave. For the sums over the Fermi surface, the phonons and their coupling were interpolated onto a much denser mesh.", "The resistivity that is given without an axis is the inverse of the conductivity's mean over directions, the mean free path is a mean too, and the plasma energy a root mean square.", "The wire is a square one along the best of three directions at right angles, whose walls scatter every electron diffusely. Wires in other directions may differ: in our two tests on cubic metals, they gave up to 7% more in NiAl, and about twice as much in ReO₃.", "In our tests on 20 superconductors, λ in r²SCAN was typically 1.5 times the value inferred from experiment."], "caution": "Some of these results are doubtful; see the notes after them.", "structure": {"cell": {"a": 5.503, "c": 13.048}, "sites": [["Ni", "9d", 0.5, 0, 0.5], ["Sn", "3a", 0, 0, 0], ["Sn", "3b", 0, 0, 0.5], ["S", "6c", 0, 0, 0.2794]], "relaxed_in": "r²SCAN", "starting_structure": "a measured one from the Crystallography Open Database"}, "values": {"resistivity_300K_microohm_cm": 36, "resistivity_by_axis_300K_microohm_cm": {"a": 29, "c": 71}, "resistivity_rise_300K_percent_per_K": 0.36, "resistivity_77K_microohm_cm": 6.3, "resistivity_of_8nm_wire_along_best_of_three_axes_300K_microohm_cm": 50, "current_weighted_mean_free_path_300K_nm": 6.6, "drude_lifetime_300K_fs": 12, "electronic_thermal_conductivity_by_wiedemann_franz_300K_W_per_m_K": 20, "plasma_energy_eV": 3.3, "plasma_energy_by_axis_eV": {"a": 3.7, "c": 2.4}, "root_mean_square_fermi_speed_1e6_m_per_s": 0.41, "states_of_both_spins_at_fermi_level_per_eV_per_atom": 0.41, "electron_phonon_coupling_lambda": 0.38, "transport_electron_phonon_coupling": 0.36, "phonon_energy_below_which_half_of_the_transport_coupling_lies_meV": 14, "phonon_energy_below_which_half_of_the_resistivity_at_77K_lies_meV": 12}, "measured": ["The measured resistivity is 40 μΩ cm, at 300 K, by electrical transport measurement, on a hot-pressed polycrystal (Mangelis et al., Journal of Solid State Chemistry, 2017).", "A measured resistivity includes scattering by defects, and in a magnet by spins."], "ground_state": {"method": "r²SCAN", "program": "dft", "energy_above_hull_meV_per_atom": 1, "magnetic_order": "none"}, "notes_on_the_results": {"notes": ["In μΩ cm, the resistivity is 1207 times the transport coupling, λ_tr, over the square of the plasma energy in eV, times 0.96 for how fully 300 K excites the phonons, and times 0.98 for the rest: the current favours the states that scatter least, and the bands change within kT of the Fermi level. The rise with temperature and the value at 77 K are by Ziman's formula, which at 77 K lay 10 to 80% above the full Boltzmann equation in our tests.", "The mean free path isn't scaled to the converged plasma energy, and its convergence with the mesh for the Fermi surface wasn't checked. With an eighth of the points on the mesh for the Fermi surface, the resistivity comes out within 1%, and the wire's differs by under 1%. The full mesh's density of states is within 3% of the converged one. The phonons' own mesh wasn't refined. At q = (0, 0, 1.5) and q = (0.5, 0, 0.5) in the reciprocal axes of the cell that is given, where a distortion would double the primitive cell, the phonons are merely interpolated, so an instability there could be missed."]}, "run_times": {"this_property": ["r²SCAN single point, 2 runs (7 atoms): 6 s (80 k-points) and 7 s (9×9×9 k-mesh) on 4 vCPUs (AMD EPYC).", "r²SCAN relaxation (7 atoms, 7×7×7 k-mesh, 3 steps): 12 s on 4 vCPUs (AMD EPYC).", "r²SCAN DFPT electron–phonon coupling with its ground state, Boltzmann resistivity and Eliashberg equations (7 atoms, 432 k-points, 16-point q-mesh, 8,192-point fine k- and q-mesh): 28 min on 60 vCPUs (Intel Xeon).", "Together these used 28 vCPU-hours."]}}